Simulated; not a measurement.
{"material": "Im-3m Cr(100) on Cmcm SnSe(010)", "family": "metals on semiconductors and insulators", "design": {"substrate": "SnSe Cmcm", "film": "Cr", "fit": 1}, "method": "One abrupt interface between two stoichiometric slabs in vacuum, at 0 K, with the film strained to the substrate. Indices are on the axes of each space group's standard setting. Each crystal was relaxed beforehand in r²SCAN+rVV10 in VASP. The learned potential PET-MAD ranked its faces and endings, and with D3 chose the arrangement, and but for magnetic metals and some other magnets set the film's thinning and inner displacements and each slab's far face, which DFT holds as they are. r²SCAN+rVV10 in our DFT code (PAW, 480 eV, dipole correction) relaxed up to 6 Å on each side of the interface, and the same atoms of each slab alone, for up to three pairs of endings. The values are those of the pair with the highest work of separation less the cost of its two cuts, which is the potential's less what the bare slabs gain in DFT. Band edges are those of the unstrained bulk crystals in HSE06, plus any spin–orbit shift from r²SCAN in VASP, lined up by the atoms' potentials in each slab's middle, and followed to the interface along any field there.", "check_against_measurements": {"summary": "The barriers were compared with published measurements on 249 pairs, whatever face was measured and with a pair's two barriers related by its measured gap, and were 0.45 eV off for electrons and 0.53 for holes (root mean square), with the largest misses on wide gaps. Their differences between two substrates under one metal beat predicting none, though for electrons only narrowly without the gaps of over 5 eV, but those between two metals on one substrate didn't: they were 0.44 eV off against 0.38, though 70% of those measured at 0.2 eV or more had the right sign. The works were compared with those of 62 pairs, mostly from liquid drops on ceramics or glass and then raised by 28% (the median by which the solid metals' calculated surface energies exceed their liquids' measured surface tensions), and were 0.76 J/m² too high on average, most of all on nitrides, SiC and diamond, and their differences were worse than predicting none (1.04 against 0.54 J/m²). The dipole is unchecked. Where two metals' barriers were calculated to differ by 0.65 eV or more, the measured difference was typically a third of that, so a ranking of metals is the calculation's, and may not hold in real contacts. The 25 electron barriers that were calculated at 0.6 eV or less, with 1.5 eV or more for holes, were 0.5 eV too low on average. About a fifth of the library was added after this comparison: most of its magnets, ordered alloys and semimetals, every crystal of over 24 atoms, and those with Pr, Nd or a noble gas. Eleven electron barriers with those metals, seven of them Cr's, were then 0.77 eV off, or 0.43 without Cr on BN, which was 2.2 eV too low. Three more were stopped unfinished.", "properties": {"electron barrier": {"bar": "missed, with an error in a change of substrate of 0.63 eV, against a bar of 0.40 and 1.31 for predicting no change", "least_change_taken_as_resolved": "0.65 eV"}, "hole barrier": {"bar": "missed, with an error in a change of substrate of 0.80 eV, against a bar of 0.40 and 1.71 for predicting no change", "least_change_taken_as_resolved": "0.8 eV"}}, "failed": {"a barrier's change between two metals on one substrate": "an error of 0.44 eV, against a bar of 0.40 and 0.38 for predicting no change", "work of separation": "an error in a change of 1.04 J/m², against a bar of 0.45 and 0.54 for predicting no change"}}, "known_limit": "Against measurements of liquid metals on crystals with a gap, this method's works of separation did worse than predicting no change. They are those of ideal, clean faces, and can be many times the measured ones, above all on diamond, SiC and nitrides. Our DFT code often warns that a k-mesh, which is shifted off Γ, lacks the crystal's symmetry. For 107 bulk crystals with that warning, the HSE06 gaps were within 0.1 eV of VASP's. Its effect on the slabs is untested.", "warnings": ["r²SCAN makes chromium's moments several times too large, and its real order is a spin-density wave, so these values needn't be real chromium's.", "Chromium's calculated lattice constant is 2.3% over the measured one, so the strains aren't real chromium's.", "Nothing tests how far the two crystals would react in time, or whether this interface could be grown. Other faces, endings or oxygen contents can give very different values."], "caution": "Some of these results are doubtful; see the notes after them.", "substrate": {"formula": "SnSe", "space_group": "Cmcm", "lattice_lengths_A": [4.255, 11.738, 4.228], "face": "(010)", "cells_in_the_ending": 1, "outer_planes_before_relaxing": "SnSe, SnSe at 2.8 Å", "on_the_relaxed_bare_face": "each element's outermost atom lies at a depth of 0.0 Å for Sn and 0.3 Å for Se", "hse06_gap_eV": 0.49, "r2scan_rvv10_gap_without_spin_orbit_coupling_eV": 0.32, "spin_orbit_coupling_included": true, "bare_ionisation_energy_eV": 4.44, "bare_electron_affinity_eV": 3.95}, "film": {"formula": "Cr", "space_group": "Im-3m", "lattice_lengths_A": [2.951, 2.951, 2.951], "face": "(100)", "cells_in_the_ending": 1, "outer_planes_before_relaxing": "Cr, Cr at 1.5 Å, Cr at 3.0 Å", "space_group_note": "The group is that without the spins. The cell was relaxed in a magnetic order of lower symmetry.", "note": "The lattice lengths are the unstrained crystal's, and the bare levels the strained film's.", "bare_work_function_eV": 3.83}, "fit": "2 cells of Cr(100) on 1 of SnSe(010), with [01-1] along [001], in 18.0 Å² and 32 atoms; the film is strained by +2.0% and +1.3% in the plane and −1.8% along its normal", "values": {"electron_barrier_eV": 0.22, "hole_barrier_eV": 0.27, "work_of_separation_J_per_m2": 1.24, "shortest_distance_across_A": 2.51, "interface_dipole_eV": -0.34}, "standard_errors": {}, "definitions": {"electron_barrier_eV": "The substrate's conduction edge less the Fermi level.", "hole_barrier_eV": "The Fermi level less the substrate's valence edge.", "work_of_separation_J_per_m2": "The energy to part the interface into two relaxed slabs, with the film still strained.", "shortest_distance_across_A": "The shortest distance between an atom of the substrate and one of the film.", "interface_dipole_eV": "How far joining raises the film's levels against the substrate's, from where a common vacuum level puts them."}, "search": ["the learned potential PET-MAD, with D3's dispersion, relaxed 32 placings, and has a work of separation of 3.06 J/m² for this one", "SnSe ends, before relaxing and in one cell of its face, in SnSe, SnSe at 2.8 Å", "Cr ends, before relaxing and in one cell of its face, in Cr, Cr at 1.5 Å, Cr at 3.0 Å", "the potential has no spin, and was given V in place of Cr", "in the search, magnetic Cr kept its bulk's structure throughout"], "other_endings": [], "bonding": "shortest distance across 2.51 Å (Cr–Se, the film's atom first); contacts within 1.17 times their covalent radii and 0.7 Å of both atoms' shortest: Cr–Se 27.8 per nm² at 2.51–2.81 Å, Cr–Sn 22.2 per nm² at 2.87–2.97 Å", "magnetism": ["bulk Cr is antiferromagnetic, with 2.7 µB on Cr, which came lowest from 3 collinear starts in VASP's r²SCAN before it was relaxed, by 293 meV for each magnetic atom; longer and non-collinear orders weren't tried, and the real crystal's may differ", "in our DFT code's spheres, which differ from VASP's, its magnetic atoms nearest the interface have 2.8 µB on Cr, against 3.3 µB on Cr at the bare face; inside the slab they have 2.6 µB on Cr", "Cr's cells are counted as magnetic ones, and its slab's moments needn't cancel", "with spins started as in the bulk, the joined cell has −0.9 µB, and its parts 0.0"], "moments_of_the_structures_atoms_bohr_magnetons": [0.0, -0.0, -0.0, -0.0, -0.0, -0.0, -0.0, -0.0, -0.0, -0.0, 0.0, -0.0, -0.01, 0.03, -0.01, -0.07, -3.34, 2.7, -2.53, 2.6, -2.62, 2.61, -2.62, 2.79, -3.34, 2.7, -2.51, 2.6, -2.58, 2.6, -2.4, 2.8], "structure": {"cell_A": [[4.228, 0.0, 0.0], [0.0, 4.255, 0.0], [0.0, 0.0, 46.08]], "symbols": "Sn Se Se Sn Sn Se Se Sn Sn Se Se Sn Sn Se Se Sn Cr Cr Cr Cr Cr Cr Cr Cr Cr Cr Cr Cr Cr Cr Cr Cr", "substrate_atoms": 16, "positions_from_the_learned_potential_A": [[0.92, 4.09, 6.75], [3.19, 2.06, 6.99], [1.07, 4.18, 9.45], [3.02, 1.94, 9.69], [1.06, 2.13, 12.68], [3.17, 0.0, 12.93], [1.06, 2.13, 15.39], [3.17, 0.0, 15.63], [1.06, 0.0, 18.55], [3.17, 2.13, 18.8], [1.06, 0.0, 21.26], [3.17, 2.13, 21.5], [1.19, 2.92, 24.27], [3.3, 0.36, 24.75], [3.48, 4.25, 27.99], [1.37, 2.11, 27.23], [1.36, 2.13, 39.33], [1.36, 0.0, 37.89], [1.36, 2.13, 36.44], [1.36, 0.0, 34.99], [1.36, 2.13, 33.54], [1.36, 0.0, 32.09], [1.36, 2.13, 30.64], [1.36, 0.0, 29.19], [3.47, 0.0, 39.33], [3.47, 2.13, 37.89], [3.47, 0.0, 36.44], [3.47, 2.13, 34.99], [3.47, 0.0, 33.54], [3.47, 2.13, 32.09], [3.47, 0.0, 30.64], [3.47, 2.13, 29.19]], "relaxed_positions_A": [[0.92, 4.09, 6.75], [3.19, 2.06, 6.99], [1.07, 4.18, 9.45], [3.02, 1.94, 9.69], [1.06, 2.13, 12.68], [3.17, 0.0, 12.93], [1.06, 2.13, 15.39], [3.17, 0.0, 15.63], [1.06, 0.0, 18.55], [3.17, 2.13, 18.8], [1.06, 0.0, 21.26], [3.17, 2.13, 21.5], [1.17, 2.91, 24.24], [3.28, 0.36, 24.63], [3.48, 4.21, 27.86], [1.36, 2.1, 27.22], [1.36, 2.13, 39.45], [1.36, 0.0, 38.0], [1.36, 2.13, 36.56], [1.36, 0.0, 35.11], [1.36, 2.13, 33.63], [1.36, 0.0, 32.15], [1.35, 2.13, 30.69], [1.36, 0.04, 29.23], [3.47, 0.0, 39.45], [3.47, 2.13, 38.0], [3.47, 0.0, 36.56], [3.47, 2.13, 35.11], [3.47, 0.0, 33.62], [3.47, 2.13, 32.15], [3.47, -0.0, 30.66], [3.45, 2.12, 29.23]], "largest_force_eV_per_A": 0.031}, "notes_on_the_results": {"warnings": ["The joined cell has rearranged, moving an atom of Se in SnSe by 3.3 Å, and another search could end elsewhere."]}, "run_times": ["structure search with the learned potential PET-MAD and D3 (32 atoms): 91 s on 16 vCPUs (AMD EPYC).", "r²SCAN+rVV10 potentials and edges of a bulk crystal in our DFT code (4 atoms): 6 s on 16 vCPUs (AMD EPYC).", "HSE06 band edges of a bulk crystal in our DFT code (4 atoms): 9 s on 16 vCPUs (AMD EPYC).", "r²SCAN+rVV10 relaxation of a slab in our DFT code, 3 runs (16 to 32 atoms): 28 to 362 s each on 16 vCPUs (AMD EPYC).", "r²SCAN+rVV10 single point of a slab in our DFT code, 3 runs (16 to 32 atoms): 32 to 140 s each on 16 vCPUs (AMD EPYC, Intel Xeon)."]}